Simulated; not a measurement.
{"formula": "AgNb(PO4)2", "space_group": "C2/m", "property": "Seebeck coefficient against doping and temperature", "of": {"carriers": "holes"}, "method": {"name": "Boltzmann equation at a constant relaxation time, on HSE06's bands with spin–orbit coupling, as our own script fitted them to its levels and r²SCAN's", "program": "The DFT code and BoltzTraP2 26.3.1", "known_error": "In our only tests with gaps over 1 eV in r²SCAN, on three oxides and TiCoSb, whose gaps reach 2.2 eV, it fell short of all 14 measured coefficients, typically by a third."}, "notes": ["BoltzTraP2 interpolated the bands from 188 k-points that symmetry leaves distinct, and misses further points near the edges by about 1 meV.", "Each mass is that of one parabolic band with as many holes and the same conductivity or Seebeck coefficient.", "The values without an axis are for grains of all orientations side by side. In so low a symmetry the axes are the conductivity's principal ones, which are found anew at each doping and temperature.", "While one sign of carrier conducts, the coefficient depends on how the relaxation time changes with energy, and not on its length. The second set of values has scattering in proportion to the density of states, which in doped crystals missed measurements by more, nearly always falling short, and sometimes had the wrong sign.", "Doping only moves the Fermi level in the static crystal's bands, which is crude at 10²¹ per cm³. Phonon drag and polarons are left out, and whether the crystal can be so doped or so heated isn't calculated.", "The remaining notes are on the crystal's structure and ground state.", "r²SCAN puts Cu's and Ag's filled d levels too high, so such a compound's gap is typically 0.8 to 1.5 eV too narrow, and can close."], "caution": "Some of these results are doubtful; see the notes after them.", "structure": {"cell": {"a": 8.635, "b": 5.275, "c": 8.038, "beta": 98.95}, "sites": [["Ag", "2a", 0, 0, 0], ["Nb", "2c", 0, 0, 0.5], ["P", "4i", 0.3177, 0, 0.2892], ["O", "4i", 0.1997, 0, 0.4176], ["O", "4i", 0.2401, 0, 0.1112], ["O", "8j", 0.076, 0.2647, 0.6672]], "relaxed_in": "r²SCAN", "starting_structure": "a calculated one from the Alexandria database"}, "values": {"net_doping_per_cm3": [1e+18, 1e+19, 1e+20, 1e+21], "seebeck_coefficient_microvolt_per_K": {"300 K": [781, 582, 384, 187], "600 K": [810, 612, 413, 210], "900 K": [815, 616, 418, 214]}, "seebeck_coefficient_with_scattering_by_density_of_states_microvolt_per_K": {"300 K": [759, 560, 364, 184], "600 K": [838, 640, 441, 245], "900 K": [849, 651, 452, 251]}, "seebeck_coefficient_by_axis_microvolt_per_K": {"best conducting": {"300 K": [785, 587, 389, 192], "600 K": [814, 616, 417, 214], "900 K": [818, 619, 420, 216]}, "second": {"300 K": [775, 577, 378, 179], "600 K": [802, 604, 405, 202], "900 K": [808, 610, 411, 207]}, "third": {"300 K": [775, 576, 378, 181], "600 K": [808, 609, 410, 208], "900 K": [814, 616, 417, 213]}}, "conductivity_over_relaxation_time_1e18_per_ohm_m_s": {"300 K": [0.0033, 0.033, 0.33, 3.0], "600 K": [0.0022, 0.022, 0.22, 2.1], "900 K": [0.0017, 0.017, 0.17, 1.6]}, "conductivity_over_relaxation_time_by_axis_1e18_per_ohm_m_s": {"best conducting": {"300 K": [0.0056, 0.056, 0.56, 5.1], "600 K": [0.0039, 0.039, 0.39, 3.7], "900 K": [0.003, 0.03, 0.3, 2.8]}, "second": {"300 K": [0.0029, 0.029, 0.28, 2.6], "600 K": [0.0018, 0.018, 0.18, 1.7], "900 K": [0.0013, 0.013, 0.13, 1.2]}, "third": {"300 K": [0.0014, 0.014, 0.14, 1.2], "600 K": [0.0009, 0.009, 0.09, 0.84], "900 K": [0.00069, 0.0068, 0.068, 0.64]}}, "fermi_level_below_the_valence_band_top_eV": {"300 K": [-0.18, -0.12, -0.06, 0.0], "600 K": [-0.41, -0.29, -0.17, -0.05], "900 K": [-0.65, -0.47, -0.29, -0.1]}, "conductivity_mass_in_electron_masses": {"300 K": [8.5, 8.5, 8.6, 9.5], "600 K": [13, 13, 13, 14], "900 K": [17, 17, 17, 18]}, "seebeck_mass_in_electron_masses": {"300 K": [9.3, 9.3, 9.2, 8.6], "600 K": [5.8, 5.8, 5.7, 5.2], "900 K": [4.0, 4.0, 4.0, 3.6]}, "highest_power_factor_over_relaxation_time_1e10_W_per_m_K2_s": {"300 K": 10, "600 K": 9.1, "900 K": 7.2}, "doping_at_that_power_factor_per_cm3": {"300 K": 1e+21, "600 K": 1e+21, "900 K": 1e+21}, "seebeck_coefficient_at_that_power_factor_microvolt_per_K": {"300 K": 190, "600 K": 210, "900 K": 214}, "gap_of_these_bands_eV": 2.94}, "ground_state": {"method": "r²SCAN", "program": "dft", "energy_above_hull_meV_per_atom": 16, "magnetic_order": "none"}, "notes_on_the_results": {"notes": ["The holes are so heavy that they may hop rather than move in bands, which the calculation assumes.", "The bands are r²SCAN's, corrected by a fit to HSE06's own levels at 50 k-points. Near the edges the fit misses a point that is left out of it by about 1 meV, on average.", "The bands have a gap of 2.94 eV, against a gap of 1.85 eV in r²SCAN with spin–orbit coupling.", "Within 0.3 eV of their top, the valence bands have maxima at the zone-boundary point k = (0.5, 0.5, −0.5) (2 valleys). Here k is in the reciprocal axes of the conventional cell. Valleys with a barrier of under 15 meV between them count as one.", "The highest power factor is sought among the dopings of 10¹⁷ to 10²¹ per cm³ that give the coefficient the carriers' own sign, and leave the Fermi level within 0.5 eV of the gap. At 600 and 900 K it is still rising at one of those limits."]}, "run_times": {"this_property": ["r²SCAN+SOC single point with band energies, 4 runs (12 atoms, 63 k-points): from 9 s (bands at 14 k-points) to 27 s (bands at 138 k-points) on 16 vCPUs (AMD EPYC), summing to 66 s.", "Gaussian-process model of a hybrid's correction to the bands, 3 runs: 1 s each on 4 vCPUs (Intel Xeon), summing to 3 s.", "HSE06+SOC single point with band energies, 2 runs (12 atoms, 24 k-points, light settings): 62 s (bands at 17 k-points) and 76 s (bands at 22 k-points) on 16 vCPUs (AMD EPYC).", "BoltzTraP2, band interpolation and Boltzmann transport (12 atoms, 6 bands, 188 irreducible k-points): 4 s on 4 vCPUs (Intel Xeon).", "BoltzTraP2, band interpolation and search for valleys (12 atoms, 6 bands, 188 irreducible k-points): 2 s on 4 vCPUs (Intel Xeon).", "Together these used 55 vCPU-minutes."]}}